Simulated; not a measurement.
{"molecule": "Y(NH2)2", "what": "The cross section and rate for the ionisation of diamidoyttrium by electrons, with its polarisability, in the gas", "formula": "H4N2Y", "ligands": {"NH2": "amido"}, "about": "Each species is calculated as one molecule in vacuum, in its lowest form found. Molecules are chosen to fill series, and some have never been made.", "series": ["The ions of M(NH2)2, in the gas", "The ions of YX2, in the gas", "The ions of Y(NH2)ₙ, in the gas"], "method": {"structure": "The lowest form found of the neutral, a doublet, from starts that the learned potential OrbMol-v2 proposed. It was relaxed in ωB97X-D3(BJ), in PySCF.", "cross_section": "The binary-encounter-Bethe (BEB) model of Kim and Rudd (Phys. Rev. A 50, 3954), a formula with no fitted constant, on the binding and kinetic energies of Hartree–Fock orbitals from PySCF 2.15.1. Those are in def2-TZVP. The level with the largest share (98%) of the orbital that ωB97X-D3(BJ)'s ion lacks is moved to ωB97M-V's vertical ionisation energy, as is any that lies above that, and the others keep Hartree–Fock's energies, which are often too deep. The rates depend strongly on those levels, so they're rougher than the peak. It's the total over all the ions that a collision gives, but leaves out excitation followed by autoionisation. Orbitals of like energies are listed together. Atoms beyond Ne have that basis uncontracted, and SBKJC core potentials, after Huo and Kim (Chem. Phys. Lett. 319, 576). Ionisation from those cores is left out.", "on_G₀W₀'s_levels": "The same sum, on ωB97X-D3(BJ)'s orbitals in that basis, with their binding energies from PySCF's G₀W₀ (density-fitted, by analytic continuation), and with no level moved. Each estimates a band of the photoelectron spectrum, without spin–orbit coupling, though beyond about 20 eV a real band often breaks up into satellites. Levels that DFT puts deeper than 40 eV only keep DFT's energies, and are marked so. A level's make-up is Löwdin's, in the free atoms' orbitals. Each spin has levels of its own, which only roughly stand for the ion's multiplets.", "dipole_and_polarisability": "ωB97M-V without its VV10 term, in PySCF, with all electrons in x2c-TZVPPall and diffuse functions. The polarisability is the electronic part alone, from the dipole in small static fields."}, "checks_against_measurements": ["On 1 measured peak cross section of a transition metal's compound, BEB on Hartree–Fock's levels is off by 0.30 Å² (2.0%), but that is too few to judge. BEB on G₀W₀'s levels is off by 9.7%.", "The rates, and the cross sections away from the peak, aren't checked.", "On 23 measured first photoelectron bands of transition metals' compounds (mostly closed shells), G₀W₀ is off by a mean of 0.25 eV (2.6%) and at most 0.7 eV, which passes the limit of 5% that was set beforehand. Their deeper levels aren't checked.", "On 16 measured polarisabilities (of hydrides, halides, three metallocenes and OsO4), ωB97M-V is off by a mean of 0.31 Å³ (3.6%), which passes the limit of 6% that was set beforehand, as do its trends. It had no case like this one, so this counts as unchecked."], "vertical_ionisation_energy_eV": {"ωB97M-V": 5.48, "PBE0-D3(BJ)": 5.56, "r²SCAN-D4": 5.48, "B2GP-PLYP-D3(BJ)": 5.57, "CCSD(T)": 5.61}, "Hartree–Fock_orbitals_[binding_eV,kinetic_eV,electrons]": [[5.6, 8.8, 1, "moved to the ionisation energy"], [10.1, 36.6, 3], [10.3, 36.7, 1], [13.2, 43.6, 2], [13.6, 41.1, 2], [16.5, 34.3, 4], [28.9, 49.7, 4], [35.7, 36.2, 6], [60.7, 24.4, 2], [421.8, 601.9, 4]], "BEB_cross_section_Å²": {"8 eV": 1.4, "10 eV": 2.2, "12 eV": 3.19, "15 eV": 4.55, "20 eV": 6.58, "30 eV": 8.89, "50 eV": 10.5, "70 eV": 10.7, "100 eV": 10.1, "200 eV": 7.84, "500 eV": 4.55, "1000 eV": 2.75}, "its_peak": {"eV": 64, "Å²": 10.7}, "BEB_rate_coefficient_for_Maxwellian_electrons_m³_per_s": {"kT = 2 eV": {"value": 3e-15, "with_the_methods'_highest_and_lowest_ionisation_energies": [2.7e-15, 3e-15]}, "kT = 3 eV": {"value": 1.1e-14, "with_the_methods'_highest_and_lowest_ionisation_energies": [9.8e-15, 1.1e-14]}, "kT = 5 eV": {"value": 3.5e-14, "with_the_methods'_highest_and_lowest_ionisation_energies": [3.3e-14, 3.5e-14]}, "kT = 10 eV": {"value": 1.1e-13, "with_the_methods'_highest_and_lowest_ionisation_energies": [1.1e-13, 1.1e-13]}}, "on_G₀W₀'s_levels": {"G₀W₀_levels_[binding_eV,kinetic_eV,electrons,make-up]": [[5.6, 10.6, 1, "67% Y 5s"], [9.2, 37.6, 3, "89% N 2p"], [9.3, 37.4, 1, "83% N 2p"], [11.9, 44.8, 2, "70% N 2p"], [12.3, 42.0, 2, "72% N 2p"], [15.5, 35.1, 4, "64% N 2p, 32% H 1s"], [25.0, 50.4, 4, "59% N 2s, 30% H 1s"], [32.3, 36.0, 6, "96% Y 4p"], [53.6, 24.5, 2, "98% Y 4s", "DFT's"], [390.6, 601.4, 4, "100% N 1s", "DFT's"]], "BEB_cross_section_Å²": {"8 eV": 1.15, "10 eV": 2.12, "12 eV": 3.24, "15 eV": 4.92, "20 eV": 7.27, "30 eV": 9.87, "50 eV": 11.8, "70 eV": 11.9, "100 eV": 11.3, "200 eV": 8.71, "500 eV": 5.03, "1000 eV": 3.03}, "its_peak": {"eV": 63, "Å²": 11.9}, "BEB_rate_coefficient_for_Maxwellian_electrons_m³_per_s": {"kT = 2 eV": 2.7e-15, "kT = 3 eV": 1e-14, "kT = 5 eV": 3.7e-14, "kT = 10 eV": 1.2e-13}, "agreement": "Its first level, at 5.62 eV, is 3% above ωB97M-V's vertical ionisation energy. Its peak is 12% above that on Hartree–Fock's levels, and its rate at kT = 3 eV is 2% below theirs."}, "in_ωB97M-V": {"dipole_moment_D": 0.14, "mean_polarisability_Å³": 19.6}, "atoms_in_ωB97X-D3(BJ)_Å": "Y 0.000 0.000 0.000; N -0.464 -0.234 -2.063; H 0.189 -0.129 -2.834; H -1.359 -0.468 -2.478; N -1.592 -0.338 1.369; H -2.549 -0.600 1.161; H -1.532 -0.264 2.381", "run_times": ["ωB97X-D3(BJ) relaxations of a neutral species, with its vibrations, and its single points in four functionals and with spin–orbit coupling, and its ions at that structure, its Hartree–Fock orbitals and its dipole in small fields, in PySCF (7 atoms): 520 s on 4 vCPUs (AMD EPYC).", "ωB97X-D3(BJ) single points of a neutral and its cation, with the neutral's Hartree–Fock orbitals and G0W0 levels, in PySCF (7 atoms): 23 s on 4 vCPUs (AMD EPYC)."]}